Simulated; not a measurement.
{"formula": "V2TeSe3", "space_group": "Pm", "property": "magnetocrystalline anisotropy and orbital moments", "method": {"name": "r²SCAN with spin–orbit coupling, in the projected form, by second variation, summed by tetrahedra, without the spins' canting", "program": "dft", "known_error": "On 20 ferromagnetic metals in our tests, given their measured structures and orders, it had the measured easy direction for 16 and the anisotropy constant within a factor of two for 10, but another order can reverse its sign. r²SCAN has no unique form for spins that can tilt. On 60 random magnets with small cells, in the DFT code but with smearing, older PAW data and coarser k-meshes, the spin–orbit part in its multicollinear form, which we trust less, differed from the projected form's by a median of 21%, and had the other sign for 6."}, "notes": ["These values belong to the calculated collinear order, which may well not be the real one, and another order would have others.", "The anisotropy is for 0 K, and includes the dipolar energy. We haven't tested the orbital moments against measurements.", "An element's sites are numbered as they come in the structure.", "The remaining notes are on the crystal's structure and ground state.", "Without a U, r²SCAN+rVV10 can turn an insulating sulfide or selenide with moments into a metal, as r²SCAN did GaV₄S₈ in our tests, though most such metals had no gap in HSE06 either.", "r²SCAN+rVV10 can give a metal moments that are too large, or that the real one lacks, and can choose the wrong order."], "caution": "Some of these results are doubtful; see the notes after them.", "values": {"anisotropy_constant_MJ_per_m3": 0.052, "anisotropy_energy_meV_per_magnetic_atom": 0.021, "easy_axis": "[0.14 0 1]", "hard_axis": "[1 0 −0.15]", "direction_is_clear_of_the_k_point_error": false, "spin_magnetisation_T": 0.22, "orbital_moments_μB": {"spins along [0.14 0 1]": {"V1": -0.019, "V2": -0.014, "Te": 0.004, "Se1": 0.003, "Se2": 0.003, "Se3": 0.003}, "spins along b": {"V1": -0.006, "V2": -0.001, "Te": 0.011, "Se1": 0.005, "Se2": 0.005, "Se3": 0.004}}}, "structure": {"cell": {"a": 6.281, "b": 3.393, "c": 6.144, "beta": 89.83}, "sites": [["V", "1a", 0, 0, 0], ["V", "1b", 0.4256, 0.5, 0.0067], ["Te", "1a", 0.6451, 0, 0.7304], ["Se", "1a", 0.2946, 0, 0.2625], ["Se", "1b", 0.1368, 0.5, 0.7395], ["Se", "1b", 0.7861, 0.5, 0.2044]], "relaxed_in": "r²SCAN+rVV10", "starting_structure": "a calculated one from the Open Quantum Materials Database"}, "ground_state": {"method": "r²SCAN+rVV10", "program": "dft", "energy_above_hull_meV_per_atom": 74, "magnetic_order": "ferromagnetic", "kind_of_order_is_decided_in_this_method": false}, "notes_on_the_results": {"notes": ["Spin–orbit coupling is added to the collinear state by second variation. In r²SCAN the spin moments within atomic spheres are V1 1.36, V2 1.37, Te −0.14, Se1 −0.10, Se2 −0.14, Se3 −0.13 μB.", "The easiest direction comes out as [0.14 0 1]. Spins along b cost 0.0213 meV per magnetic atom more, and along [1 0 −0.15], the hardest, 0.0714. The barrier between the first two is K = 0.052 MJ/m³, to within about 0.090 from the k-points and how they are summed. K is too near its error, so which direction is easier isn't settled.", "In meV per magnetic atom, the energy along b less that along [0.14 0 1] is made of +0.0303 from spin–orbit coupling in second variation with smearing, +0.0054 from removing the smearing and −0.0143 from the dipolar fields between the atoms (without a sample's shape). Half the change in each element's spin–orbit energy is V +0.0399, Te +0.1060, Se +0.0013. That splits what two elements cause together equally between them, and would add up to the first part if second order were exact. Here the shares add up to +0.1472, which is far from it, so they are at best a rough guide to which element causes the anisotropy.", "Orbital moments are means over a site's atoms, projected on orthogonalised (Löwdin) atomic orbitals, in second variation, and positive where parallel to the atom's spin.", "The anisotropy field 2|K|/M would be 0.59 T and the hardness 1.14, but no field, magnetic hardness or energy product is given as a value, since K's sign isn't settled.", "The dipolar part is summed over the spin density of the run without spin–orbit coupling. It leaves out each atom's field on itself, taking an atom to be all the points that lie nearest to it. With touching spheres as the atoms, it would be −0.0137 meV per magnetic atom, in place of −0.0143.", "In its projected form, r²SCAN sees the spin density only along the direction that is being tested, so a tilt of the spins away from that direction has no exchange field. Symmetry lets the spins cant when they lie along some of these directions. The projected form leaves out the energy of that canting, which can exceed the whole anisotropy, and reverse its sign.", "By the DFT code's own check, second variation's spin–orbit part may be off even in sign, through terms of higher order in the coupling or too coarse a k-mesh.", "The finest k-mesh has 8,640 points. The directions' energies are summed on it by tetrahedra, which have no smearing but converge more slowly with the k-mesh. The density, the spin and orbital moments and the elements' shares have a Gaussian smearing of 0.1 eV. The PAW data and the cutoff, of 495 eV, are the defaults of the DFT code.", "The remaining notes are on the crystal's structure and ground state.", "The magnetic order is undecided, since the lowest states are too close to rank with confidence."]}, "run_times": {"this_property": ["r²SCAN single point (6 atoms, 320 k-points, spin-polarised): 39 s on 4 vCPUs (Intel Xeon).", "NumPy and SciPy, dipolar sum over the spin density: 3 s on 4 vCPUs (Intel Xeon).", "r²SCAN single point with force-theorem magnetic anisotropy, continued from the converged state, 2 runs (6 atoms, 320 k-points, spin-polarised): 5.4 min (2,560-point k-mesh for the non-self-consistent bands) and 13 min (8,640-point k-mesh for the non-self-consistent bands) on 4 vCPUs (Intel Xeon).", "Together these used 76 vCPU-minutes."]}}